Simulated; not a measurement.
{"formula": "Ba2FeNbO6", "space_group": "P-3m1", "property": "effective masses", "method": {"name": "r²SCAN+U without spin–orbit coupling or phonons, as the bare bands' conductivity masses, averaged over each edge's carriers at 300 K", "program": "The DFT code and BoltzTraP2 26.3.1"}, "notes": ["A carrier's mass is the harmonic mean over directions.", "The distance to the next band is the least at one k-point, among the states within 0.1 eV of the edge.", "A density-of-states mass is that of one band with both spins which would hold as many carriers.", "The moments are held in their order, which a real crystal may have lost at 300 K. Another order, even of nearly the same energy, can halve or double a heavy mass.", "These masses can depend strongly on the U, and with the same U two codes differed by a quarter in one of our tests. Real carriers in such a crystal may hop as small polarons, which are left out.", "The remaining notes are on the crystal's structure and ground state.", "In our tests on oxides, the gap in r²SCAN with a U missed measured ones by 0.5 eV on average, and was about as often too wide as too narrow.", "r²SCAN+U can choose the wrong magnetic order, or give one to a crystal that really has none."], "caution": "Some of these results are doubtful; see the notes after them.", "values": {"electron_mass_mₑ": 2.5, "electron_masses_by_direction_mₑ": {"in the ab plane": 1.7, "along c": 30}, "electron_density_of_states_mass_mₑ": 1.4, "effective_density_of_conduction_states_at_300_K_per_cm3": 4.3e+19, "conduction_bottom_at": "Γ", "distance_to_the_next_conduction_band_of_its_spin_eV": 0.04, "distance_to_the_conduction_bottom_of_the_other_spin_eV": 0.26, "hole_mass_mₑ": 3.9, "hole_masses_by_direction_mₑ": {"in the ab plane": 4.3, "along c": 3.4}, "hole_density_of_states_mass_mₑ": 3.9, "effective_density_of_valence_states_at_300_K_per_cm3": 1.9e+20, "valence_top_at": "Γ", "distance_to_the_next_valence_band_of_its_spin_eV": 0.0, "distance_to_the_valence_top_of_the_other_spin_eV": 0.07}, "structure": {"cell": {"a": 5.809, "c": 14.207}, "sites": [["Ba", "2c", 0, 0, 0.2493], ["Ba", "2d", "1/3", "2/3", 0.0949], ["Ba", "2d", "1/3", "2/3", 0.3978], ["Fe", "1a", 0, 0, 0], ["Fe", "2d", "1/3", "2/3", 0.6498], ["Nb", "1b", 0, 0, 0.5], ["Nb", "2d", "1/3", "2/3", 0.844], ["O", "6i", 0.1625, 0.8375, 0.5804], ["O", "6i", 0.1674, 0.8326, 0.9181], ["O", "6i", 0.4854, 0.5146, 0.7519]], "relaxed_in": "r²SCAN+U (U = 2.5 eV on Fe)", "starting_structure": "a calculated one from the Alexandria database"}, "ground_state": {"method": "r²SCAN+U", "program": "dft", "energy_above_hull_meV_per_atom": 22, "magnetic_order": "ferrimagnetic", "kind_of_order_is_decided_in_this_method": false}, "notes_on_the_results": {"notes": ["Two bands of one spin meet at the valence top, to within 5 meV.", "The remaining notes are on the crystal's structure and ground state.", "The crystal lies 22 meV per atom above another structure of this formula, one from the Materials Project in space group Fm-3m.", "The magnetic order is undecided, since the lowest states are too close to rank with confidence."], "on_the_method": {"known_error": "We have no test on magnets or on bands as narrow as its holes', whose masses depend strongly on the functional and the U, and whose real carriers often hop as small polarons."}}, "run_times": {"this_property": ["r²SCAN+U single point with band energies, 5 runs (30 atoms, 196 k-points, spin-polarised): from 44 s (bands at 19 k-points) to 4.4 min (bands at 320 k-points) on 16 vCPUs (AMD EPYC), summing to 14 min.", "BoltzTraP2, band interpolation and Boltzmann transport (30 atoms, 23 bands, 370 irreducible k-points): 6 s on 4 vCPUs (AMD EPYC).", "Together these used 3.7 vCPU-hours."]}}